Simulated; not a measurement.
{"formula": "Cs2PbGeBr6", "space_group": "Fm-3m", "property": "relaxed structure and formation energy", "method": {"name": "r²SCAN+rVV10", "program": "dft"}, "notes": ["A learned potential took the relaxation's first steps, and DFT finished it. No distortion of lower symmetry was looked for, except any that an order of spins or orbitals brings, so the crystal may be unstable against one.", "The values with spin–orbit coupling rest on a further run, with no atom moved. All the others leave it out. In our tests on four compounds of Pb, formation energies lay 0.12 eV per atom below measured enthalpies on average without the coupling, and 0.03 below with it.", "The hull is built from a list of measured and predicted phases of these elements, in the same method. Most of those were relaxed by a learned potential and then loosely by DFT, which in a few left the potential's cell as it was.", "Without spin–orbit coupling, which lowers free atoms of Tl, Pb, Bi and Po, the cohesive energy is too high.", "The formation energy is relative to bcc Cs, fcc Pb, diamond Ge and solid Br₂.", "Our list of phases has no other structure of this formula, so none was compared.", "Without spin–orbit coupling, the gap in r²SCAN+rVV10 of a compound of Pb, Bi or Po can be far wider than the real one, as it is in PbTe and Bi₂Te₃.", "With spin–orbit coupling a gap in r²SCAN+rVV10 is usually too narrow, so it needn't be nearer the real one than the gap without."], "values": {"formation_energy_eV_per_atom": -1.343, "energy_above_hull_meV_per_atom": 22, "cohesive_energy_eV_per_atom": 3.1, "band_gap_eV": 1.21, "gap_is_direct": true, "least_direct_gap_eV": 1.21, "density_g_per_cm3": 4.64, "volume_Å3_per_atom": 36.7, "magnetic_order": "none", "formation_energy_with_spin_orbit_eV_per_atom": -1.315, "band_gap_with_spin_orbit_eV": 0.44, "least_direct_gap_with_spin_orbit_eV": 0.44, "dimensions_of_bonding": 3, "is_polar": false, "nearest_neighbours_Å": {"Ge–Br": 2.74, "Pb–Br": 2.94, "Cs–Br": 4.02}, "neighbours": {"Cs": "12 Br at 4.02 Å [CsBr₁₂ cuboctahedron]", "Pb": "6 Br at 2.94 Å [PbBr₆ octahedron]", "Ge": "6 Br at 2.74 Å [GeBr₆ octahedron]", "Br": "1 Ge at 2.74 Å, 1 Pb at 2.94 Å (Ge–Br–Pb 180°) and 4 Cs at 4.02 Å"}, "lowest_mixture_of_other_formulas": [{"formula": "CsGeBr3", "space_group": "R3m", "share_of_atoms": 0.5, "formation_energy_eV_per_atom": -1.239, "structure_is_from": "the Materials Project"}, {"formula": "CsPbBr3", "space_group": "Pnma", "share_of_atoms": 0.5, "formation_energy_eV_per_atom": -1.491, "structure_is_from": "the Materials Project"}], "energy_above_that_mixture_meV_per_atom": 22}, "structure": {"cell": {"a": 11.365}, "sites": [["Cs", "8c", 0.25, 0.25, 0.25], ["Pb", "4a", 0, 0, 0], ["Ge", "4b", 0.5, 0.5, 0.5], ["Br", "24e", 0.2588, 0, 0]], "relaxed_in": "r²SCAN+rVV10", "before_relaxation": {"source": "a calculated one from the Alexandria database", "space_group": "Fm-3m", "cell": {"a": 11.592}, "sites": [["Cs", "8c", 0.25, 0.25, 0.25], ["Pb", "4a", 0, 0, 0], ["Ge", "4b", 0.5, 0.5, 0.5], ["Br", "24e", 0.2588, 0, 0]]}}, "notes_on_the_results": {"notes": ["Through its 6 Br, Pb shares corners with 6 Ge. Through its 6 Br, Ge shares corners with 6 Pb. That count leaves out Cs.", "No moments survive from a start with parallel spins.", "The band gap is direct, at Γ."], "on_the_method": {"known_error": "On compounds with a large volume per atom in our tests, it missed measured formation enthalpies by 0.06 eV per atom and volumes by 1.7% on average. Its competing phases and elements may have used any of our builds. Put on one zero, their energies agreed within 0.13 meV per atom in nine of ten, but about one magnetic run in fifty ended in another state."}}, "run_times": {"relaxation_and_ground_state": ["The learned potential PET-MAD, first guess at the structure, which DFT may not use (10 atoms): 10 s on 4 vCPUs (Intel Xeon).", "r²SCAN+rVV10 single point, 2 runs (10 atoms): 5 s (16 k-points) and 10 s (3×3×3 k-mesh, spin-polarised) on 4 vCPUs (Intel Xeon).", "r²SCAN+rVV10 relaxation (10 atoms, 3×3×3 k-mesh, 5 steps): 14 s on 4 vCPUs (Intel Xeon).", "r²SCAN+rVV10 relaxation (10 atoms, 5×5×5 k-mesh, 3 steps): 6 s on 16 vCPUs (Intel Xeon).", "r²SCAN+rVV10 single point with band energies, 2 runs (10 atoms, 3×3×3 k-mesh): 4 s (bands at 2 k-points) and 14 s (bands at 22 k-points) on 4 vCPUs (Intel Xeon).", "r²SCAN+rVV10+SOC single point with band energies, 2 runs (10 atoms, 16 k-points): 5 s (bands at 6 k-points) and 8 s (with a search for the band edges over many further k-points) on 16 vCPUs (Intel Xeon).", "Together these used 8.9 vCPU-minutes."]}}